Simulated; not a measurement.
{"material": "amorphous Si₀.₆Al₀.₄O₁.₁N₀.₄₇ on GaN", "family": "amorphous insulators on GaN and silicon carbide", "design": {"channel": "GaN", "host": "Si", "guest": "Al", "share": 0.4, "nitrogen": 0.3}, "what": "one periodic stack of amorphous Si₀.₆Al₀.₄O₁.₁N₀.₄₇ and GaN(0001), with two interfaces", "formula": "Al20Ga120H18N146O60Si30", "method": "Quenched from the melt with the learned potential PET-MAD, and partly relaxed in r²SCAN with the channel's inner planes held. The barriers use this stack's line-up, HSE06 edges for the channel, and dielectric-dependent PBE0 edges for the vibrating glass. The channel is two mirrored halves, whose backs are capped with hydrogen and face each other across a gap.", "check_against_measurements": {"summary": "Barriers for holes were compared with 18 photoemission values from three groups, mostly of simple oxides on GaN. A change of insulator within one group's values was 0.63 eV off, against 1.03 eV for predicting no change, but among the metal oxides alone it was hardly better than predicting no change. Barriers for electrons failed the same check (1.6 eV off, no better than no change), and oxynitrides, the interface's own dipole and the other properties are unchecked.", "properties": {"barrier for holes": {"bar": "missed, with an error in a change of 0.63 eV, where 0.5 was allowed and predicting no change gives 1.03", "least_change_taken_as_resolved": "0.65 eV"}}, "failed": {"barrier for electrons": "an error in a change of 1.63 eV, against a bar of 0.50 and 1.60 for predicting no change"}}, "known_limit": "Against 12 measured cases on GaN and SiC, ten of this method's conduction edges were within about 0.8 eV, as often high as low. MgO's was about 3 eV too low, and that of an oxide of Al and Ti 1.5 eV too high. So a change in the barrier for electrons between insulators was no better than predicting none.", "caveats": ["By our own rule, a cell is partly crystallised if its cations' strongest Bragg peak is over half a perfect crystal's. Glassy ones have 0.15 to 0.4 of it, and some lie between.", "The hybrid's gaps of these glasses can miss those of real films by about 2 eV either way. Silica's is 9.9 eV against a measured 8.9 (Afanas'ev and Stesmans, 2000), and MgO's barriers on GaN are 2.3 eV for holes and 0.1 for electrons, against a measured 1.2 and 2.8 (Supardan and colleagues, 2019)."], "against_photoemission": "This very pair wasn't compared. In the check's SiO₂ on GaN, the barrier for holes is within 0.1 eV of the median of 2 series of measurements (whose values span 1.2 eV). Nitrogen moves the valence edge, and this design may miss by another amount.", "quench_ps": 13.8, "partly_crystallised": false, "strongest_bragg_peak_of_the_cations": 0.268, "barriers_ev": {"electrons": 2.32, "holes": 0.808}, "r2scan_gap_at_one_k_point_ev": 0.826, "largest_force_left_ev_angstrom": 0.044, "structure_from_learned_potential": {"lattice_angstrom": [[9.567, 5.524, 0.0], [-9.567, 5.524, 0.0], [0.0, 0.0, 46.26]], "sites_fractional": [["Ga", 0.9887, 0.4935, 0.6055], ["Ga", 0.1592, 0.8275, 0.6044], ["Ga", 0.9888, 0.9904, 0.6056], ["Ga", 0.1639, 0.3365, 0.6049], ["Ga", 0.3224, 0.6655, 0.6064], ["Ga", 0.3324, 0.1679, 0.6024], ["Ga", 0.492, 0.5075, 0.6061], ["Ga", 0.6525, 0.835, 0.6144], ["Ga", 0.4907, 0.9971, 0.6038], ["Ga", 0.6416, 0.322, 0.6024], ["Ga", 0.8251, 0.6643, 0.6058], ["Ga", 0.8365, 0.1635, 0.61], ["N", 0.154, 0.6596, 0.5913], ["N", 0.322, 0.9957, 0.5906], ["N", 0.1609, 0.1659, 0.5942], ["N", 0.3251, 0.5016, 0.5915], ["N", 0.4936, 0.8288, 0.5927], ["N", 0.4927, 0.3453, 0.589], ["N", 0.6619, 0.674, 0.5954], ["N", 0.8202, 0.9946, 0.5942], ["N", 0.6661, 0.1664, 0.5944], ["N", 0.8184, 0.4909, 0.5935], ["N", 0.9932, 0.8266, 0.5912], ["N", 0.9945, 0.3301, 0.5926], ["Ga", 0.166, 0.666, 0.5497], ["Ga", 0.3317, 0.9985, 0.5491], ["Ga", 0.1653, 0.1664, 0.5503], ["Ga", 0.3326, 0.5006, 0.5498], ["Ga", 0.5006, 0.8316, 0.5509], ["Ga", 0.4996, 0.3359, 0.5481], ["Ga", 0.666, 0.6693, 0.5517], ["Ga", 0.8293, 0.9983, 0.5517], ["Ga", 0.6681, 0.1662, 0.5506], ["Ga", 0.8323, 0.4998, 0.5502], ["Ga", 0.9995, 0.8326, 0.5497], ["Ga", 0.9988, 0.3325, 0.5503], ["N", 0.0, 0.5, 0.5365], ["N", 0.1667, 0.8333, 0.5365], ["N", 0.0, 0.0, 0.5365], ["N", 0.1667, 0.3333, 0.5365], ["N", 0.3333, 0.6667, 0.5365], ["N", 0.3333, 0.1667, 0.5365], ["N", 0.5, 0.5, 0.5365], ["N", 0.6667, 0.8333, 0.5365], ["N", 0.5, 0.0, 0.5365], ["N", 0.6667, 0.3333, 0.5365], ["N", 0.8333, 0.6667, 0.5365], ["N", 0.8333, 0.1667, 0.5365], ["Ga", 0.0, 0.5, 0.4942], ["Ga", 0.1667, 0.8333, 0.4942], ["Ga", 0.0, 0.0, 0.4942], ["Ga", 0.1667, 0.3333, 0.4942], ["Ga", 0.3333, 0.6667, 0.4942], ["Ga", 0.3333, 0.1667, 0.4942], ["Ga", 0.5, 0.5, 0.4942], ["Ga", 0.6667, 0.8333, 0.4942], ["Ga", 0.5, 0.0, 0.4942], ["Ga", 0.6667, 0.3333, 0.4942], ["Ga", 0.8333, 0.6667, 0.4942], ["Ga", 0.8333, 0.1667, 0.4942], ["N", 0.1667, 0.6667, 0.4804], ["N", 0.3333, 1.0, 0.4804], ["N", 0.1667, 0.1667, 0.4804], ["N", 0.3333, 0.5, 0.4804], ["N", 0.5, 0.8333, 0.4804], ["N", 0.5, 0.3333, 0.4804], ["N", 0.6667, 0.6667, 0.4804], ["N", 0.8333, 1.0, 0.4804], ["N", 0.6667, 0.1667, 0.4804], ["N", 0.8333, 0.5, 0.4804], ["N", 0.0, 0.8333, 0.4804], ["N", 1.0, 0.3333, 0.4804], ["Ga", 0.1667, 0.6667, 0.4381], ["Ga", 0.3333, 1.0, 0.4381], ["Ga", 0.1667, 0.1667, 0.4381], ["Ga", 0.3333, 0.5, 0.4381], ["Ga", 0.5, 0.8333, 0.4381], ["Ga", 0.5, 0.3333, 0.4381], ["Ga", 0.6667, 0.6667, 0.4381], ["Ga", 0.8333, 1.0, 0.4381], ["Ga", 0.6667, 0.1667, 0.4381], ["Ga", 0.8333, 0.5, 0.4381], ["Ga", 0.0, 0.8333, 0.4381], ["Ga", 1.0, 0.3333, 0.4381], ["N", 0.0, 0.5, 0.4243], ["N", 0.1667, 0.8333, 0.4243], ["N", 0.0, 0.0, 0.4243], ["N", 0.1667, 0.3333, 0.4243], ["N", 0.3333, 0.6667, 0.4243], ["N", 0.3333, 0.1667, 0.4243], ["N", 0.5, 0.5, 0.4243], ["N", 0.6667, 0.8333, 0.4243], ["N", 0.5, 0.0, 0.4243], ["N", 0.6667, 0.3333, 0.4243], ["N", 0.8333, 0.6667, 0.4243], ["N", 0.8333, 0.1667, 0.4243], ["Ga", 0.0, 0.5, 0.3819], ["Ga", 0.1667, 0.8333, 0.3819], ["Ga", 0.0, 0.0, 0.3819], ["Ga", 0.1667, 0.3333, 0.3819], ["Ga", 0.3333, 0.6667, 0.3819], ["Ga", 0.3333, 0.1667, 0.3819], ["Ga", 0.5, 0.5, 0.3819], ["Ga", 0.6667, 0.8333, 0.3819], ["Ga", 0.5, 0.0, 0.3819], ["Ga", 0.6667, 0.3333, 0.3819], ["Ga", 0.8333, 0.6667, 0.3819], ["Ga", 0.8333, 0.1667, 0.3819], ["N", 0.1667, 0.6667, 0.3681], ["N", 0.3333, 1.0, 0.3681], ["N", 0.1667, 0.1667, 0.3681], ["N", 0.3333, 0.5, 0.3681], ["N", 0.5, 0.8333, 0.3681], ["N", 0.5, 0.3333, 0.3681], ["N", 0.6667, 0.6667, 0.3681], ["N", 0.8333, 1.0, 0.3681], ["N", 0.6667, 0.1667, 0.3681], ["N", 0.8333, 0.5, 0.3681], ["N", 0.0, 0.8333, 0.3681], ["N", 1.0, 0.3333, 0.3681], ["H", 0.3333, 1.0, 0.3461], ["H", 0.1667, 0.1667, 0.3461], ["H", 0.3333, 0.5, 0.3461], ["H", 0.5, 0.8333, 0.3461], ["H", 0.6667, 0.6667, 0.3461], ["H", 0.6667, 0.1667, 0.3461], ["H", 0.8333, 0.5, 0.3461], ["H", 0.0, 0.8333, 0.3461], ["H", 1.0, 0.3333, 0.3461], ["Ga", 0.01, 0.4992, 0.9956], ["Ga", 0.1694, 0.832, 0.0017], ["Ga", 0.0038, 0.9951, 0.001], ["Ga", 0.1867, 0.3335, 0.9983], ["Ga", 0.3448, 0.6748, 0.9996], ["Ga", 0.3534, 0.1706, 0.0], ["Ga", 0.5157, 0.5151, 0.0036], ["Ga", 0.6735, 0.8434, 0.9978], ["Ga", 0.5054, 0.0206, 0.9998], ["Ga", 0.6561, 0.3167, 0.0005], ["Ga", 0.8358, 0.6584, 0.9988], ["Ga", 0.8529, 0.1727, 0.9984], ["N", 0.1733, 0.6664, 0.0128], ["N", 0.3299, 0.9943, 0.0159], ["N", 0.1759, 0.1625, 0.0123], ["N", 0.3426, 0.5083, 0.0131], ["N", 0.5061, 0.8449, 0.0121], ["N", 0.5066, 0.3461, 0.016], ["N", 0.6801, 0.681, 0.0143], ["N", 0.8416, 0.0021, 0.0139], ["N", 0.685, 0.1674, 0.0147], ["N", 0.8347, 0.4883, 0.012], ["N", 0.0015, 0.8279, 0.014], ["N", 0.0191, 0.3389, 0.0127], ["Ga", 0.167, 0.6658, 0.0555], ["Ga", 0.3328, 0.999, 0.057], ["Ga", 0.1678, 0.1661, 0.0554], ["Ga", 0.3335, 0.5008, 0.056], ["Ga", 0.5013, 0.8356, 0.0552], ["Ga", 0.5009, 0.3346, 0.0572], ["Ga", 0.6698, 0.67, 0.0562], ["Ga", 0.8337, 0.0004, 0.0558], ["Ga", 0.6697, 0.1668, 0.0562], ["Ga", 0.8337, 0.4977, 0.0548], ["Ga", 0.9998, 0.8324, 0.0562], ["Ga", 0.0021, 0.3344, 0.055], ["N", 0.0, 0.5, 0.07], ["N", 0.1667, 0.8333, 0.07], ["N", 0.0, 0.0, 0.07], ["N", 0.1667, 0.3333, 0.07], ["N", 0.3333, 0.6667, 0.07], ["N", 0.3333, 0.1667, 0.07], ["N", 0.5, 0.5, 0.07], ["N", 0.6667, 0.8333, 0.07], ["N", 0.5, 0.0, 0.07], ["N", 0.6667, 0.3333, 0.07], ["N", 0.8333, 0.6667, 0.07], ["N", 0.8333, 0.1667, 0.07], ["Ga", 0.0, 0.5, 0.1123], ["Ga", 0.1667, 0.8333, 0.1123], ["Ga", 0.0, 0.0, 0.1123], ["Ga", 0.1667, 0.3333, 0.1123], ["Ga", 0.3333, 0.6667, 0.1123], ["Ga", 0.3333, 0.1667, 0.1123], ["Ga", 0.5, 0.5, 0.1123], ["Ga", 0.6667, 0.8333, 0.1123], ["Ga", 0.5, 0.0, 0.1123], ["Ga", 0.6667, 0.3333, 0.1123], ["Ga", 0.8333, 0.6667, 0.1123], ["Ga", 0.8333, 0.1667, 0.1123], ["N", 0.1667, 0.6667, 0.1261], ["N", 0.3333, 1.0, 0.1261], ["N", 0.1667, 0.1667, 0.1261], ["N", 0.3333, 0.5, 0.1261], ["N", 0.5, 0.8333, 0.1261], ["N", 0.5, 0.3333, 0.1261], ["N", 0.6667, 0.6667, 0.1261], ["N", 0.8333, 1.0, 0.1261], ["N", 0.6667, 0.1667, 0.1261], ["N", 0.8333, 0.5, 0.1261], ["N", 0.0, 0.8333, 0.1261], ["N", 1.0, 0.3333, 0.1261], ["Ga", 0.1667, 0.6667, 0.1684], ["Ga", 0.3333, 1.0, 0.1684], ["Ga", 0.1667, 0.1667, 0.1684], ["Ga", 0.3333, 0.5, 0.1684], ["Ga", 0.5, 0.8333, 0.1684], ["Ga", 0.5, 0.3333, 0.1684], ["Ga", 0.6667, 0.6667, 0.1684], ["Ga", 0.8333, 1.0, 0.1684], ["Ga", 0.6667, 0.1667, 0.1684], ["Ga", 0.8333, 0.5, 0.1684], ["Ga", 0.0, 0.8333, 0.1684], ["Ga", 1.0, 0.3333, 0.1684], ["N", 0.0, 0.5, 0.1823], ["N", 0.1667, 0.8333, 0.1823], ["N", 0.0, 0.0, 0.1823], ["N", 0.1667, 0.3333, 0.1823], ["N", 0.3333, 0.6667, 0.1823], ["N", 0.3333, 0.1667, 0.1823], ["N", 0.5, 0.5, 0.1823], ["N", 0.6667, 0.8333, 0.1823], ["N", 0.5, 0.0, 0.1823], ["N", 0.6667, 0.3333, 0.1823], ["N", 0.8333, 0.6667, 0.1823], ["N", 0.8333, 0.1667, 0.1823], ["Ga", 0.0, 0.5, 0.2246], ["Ga", 0.1667, 0.8333, 0.2246], ["Ga", 0.0, 0.0, 0.2246], ["Ga", 0.1667, 0.3333, 0.2246], ["Ga", 0.3333, 0.6667, 0.2246], ["Ga", 0.3333, 0.1667, 0.2246], ["Ga", 0.5, 0.5, 0.2246], ["Ga", 0.6667, 0.8333, 0.2246], ["Ga", 0.5, 0.0, 0.2246], ["Ga", 0.6667, 0.3333, 0.2246], ["Ga", 0.8333, 0.6667, 0.2246], ["Ga", 0.8333, 0.1667, 0.2246], ["N", 0.1667, 0.6667, 0.2384], ["N", 0.3333, 1.0, 0.2384], ["N", 0.1667, 0.1667, 0.2384], ["N", 0.3333, 0.5, 0.2384], ["N", 0.5, 0.8333, 0.2384], ["N", 0.5, 0.3333, 0.2384], ["N", 0.6667, 0.6667, 0.2384], ["N", 0.8333, 1.0, 0.2384], ["N", 0.6667, 0.1667, 0.2384], ["N", 0.8333, 0.5, 0.2384], ["N", 0.0, 0.8333, 0.2384], ["N", 1.0, 0.3333, 0.2384], ["H", 0.3333, 1.0, 0.2605], ["H", 0.1667, 0.1667, 0.2605], ["H", 0.3333, 0.5, 0.2605], ["H", 0.5, 0.8333, 0.2605], ["H", 0.6667, 0.6667, 0.2605], ["H", 0.6667, 0.1667, 0.2605], ["H", 0.8333, 0.5, 0.2605], ["H", 0.0, 0.8333, 0.2605], ["H", 1.0, 0.3333, 0.2605], ["O", 0.5412, 0.3722, 0.9344], ["O", 0.5393, 0.4533, 0.7191], ["N", 0.0263, 0.5819, 0.8012], ["N", 0.6276, 0.3579, 0.6726], ["Al", 0.2713, 0.3783, 0.8946], ["N", 0.299, 0.6855, 0.6466], ["Si", 0.9426, 0.0537, 0.6669], ["N", 0.8479, 0.6477, 0.9589], ["O", 0.2267, 0.7688, 0.9078], ["O", 0.8395, 0.644, 0.6458], ["Al", 0.9939, 0.8067, 0.9462], ["O", 0.6142, 0.6872, 0.7012], ["N", 0.4853, 0.2064, 0.8349], ["N", 0.3428, 0.1077, 0.6882], ["Al", 0.1656, 0.5712, 0.8205], ["Si", 0.8961, 0.0372, 0.7832], ["Si", 0.3804, 0.5263, 0.7852], ["O", 0.208, 0.2048, 0.8328], ["Si", 0.7311, 0.2158, 0.8973], ["N", 0.9877, 0.4829, 0.6484], ["O", 0.9648, 0.9506, 0.9597], ["O", 0.5489, 0.5598, 0.9623], ["Al", 0.6027, 0.5558, 0.8308], ["O", 0.0109, 0.8019, 0.9062], ["N", 0.7362, 0.6632, 0.9033], ["Al", 0.8137, 0.4912, 0.6643], ["N", 0.5894, 0.8714, 0.8322], ["Al", 0.1983, 0.6854, 0.9458], ["O", 0.8937, 0.3305, 0.9042], ["O", 0.717, 0.1219, 0.7425], ["O", 0.5951, 0.1975, 0.7812], ["O", 0.942, 0.7082, 0.8585], ["Al", 0.6941, 0.5704, 0.9383], ["O", 0.0905, 0.1355, 0.6842], ["N", 0.1248, 0.6371, 0.697], ["O", 0.3536, 0.0671, 0.9173], ["O", 0.2376, 0.4322, 0.8607], ["Si", 0.0027, 0.5379, 0.7659], ["O", 0.8022, 0.3301, 0.8287], ["N", 0.9607, 0.945, 0.6441], ["N", 0.9061, 0.1733, 0.9588], ["Al", 0.9167, 0.5548, 0.8339], ["Si", 0.1374, 0.3039, 0.8398], ["O", 0.5328, 0.5759, 0.8622], ["O", 0.2532, 0.2296, 0.7287], ["Si", 0.4273, 0.4236, 0.9449], ["O", 0.725, 0.0786, 0.8804], ["O", 0.8716, 0.9626, 0.8149], ["N", 0.0646, 0.5085, 0.9559], ["O", 0.094, 0.3817, 0.815], ["Al", 0.9036, 0.2562, 0.821], ["Si", 0.2416, 0.1796, 0.6971], ["Al", 0.418, 0.0605, 0.7794], ["O", 0.1524, 0.813, 0.96], ["O", 0.8559, 0.3916, 0.7612], ["O", 0.3723, 0.7058, 0.9558], ["N", 0.4989, 0.1676, 0.9755], ["Si", 0.1634, 0.5161, 0.7131], ["Si", 0.1431, 0.6545, 0.6603], ["O", 0.452, 0.2083, 0.6332], ["O", 0.1812, 0.3902, 0.6482], ["N", 0.5956, 0.8426, 0.6558], ["O", 0.4574, 0.9772, 0.6414], ["Si", 0.6563, 0.9577, 0.7491], ["Si", 0.8813, 0.7834, 0.8827], ["Al", 0.5688, 0.9098, 0.8711], ["Al", 0.8814, 0.0446, 0.8768], ["Al", 0.2146, 0.2082, 0.7645], ["O", 0.4595, 0.4506, 0.8078], ["N", 0.5411, 0.7789, 0.9009], ["O", 0.5355, 0.8858, 0.7735], ["Al", 0.9969, 0.3392, 0.9383], ["O", 0.2563, 0.3734, 0.7771], ["N", 0.9758, 0.2195, 0.8556], ["N", 0.327, 0.5241, 0.7015], ["O", 0.3632, 0.9861, 0.7458], ["N", 0.8328, 0.5349, 0.7024], ["Al", 0.9778, 0.8079, 0.6611], ["N", 0.7659, 0.837, 0.8654], ["O", 0.3468, 0.3159, 0.6735], ["O", 0.0478, 0.369, 0.6963], ["N", 0.434, 0.9586, 0.8723], ["O", 0.8257, 0.9541, 0.6901], ["N", 0.6786, 0.8815, 0.9565], ["Al", 0.0388, 0.396, 0.8795], ["Si", 0.3357, 0.4624, 0.6671], ["Si", 0.8526, 0.0074, 0.9468], ["O", 0.2534, 0.2163, 0.8868], ["O", 0.1237, 0.5145, 0.747], ["O", 0.7128, 0.4811, 0.8347], ["Si", 0.6612, 0.419, 0.7088], ["O", 0.0481, 0.0852, 0.7722], ["Si", 0.4398, 0.8448, 0.6594], ["O", 0.2911, 0.3243, 0.9633], ["O", 0.4615, 0.5337, 0.6445], ["N", 0.3889, 0.9379, 0.8113], ["O", 0.0054, 0.6658, 0.7473], ["Si", 0.6564, 0.3131, 0.8425], ["O", 0.0178, 0.8079, 0.6973], ["O", 0.5986, 0.8907, 0.7176], ["O", 0.8633, 0.1612, 0.7904], ["O", 0.4722, 0.9299, 0.9305], ["O", 0.6343, 0.2903, 0.7289], ["O", 0.653, 0.1915, 0.9266], ["N", 0.3471, 0.6455, 0.8033], ["Si", 0.3942, 0.0223, 0.8426], ["Si", 0.7058, 0.2516, 0.7555], ["Si", 0.3689, 0.9375, 0.9065], ["N", 0.9132, 0.1815, 0.6495], ["Si", 0.5267, 0.8187, 0.9365], ["O", 0.4086, 0.4872, 0.9154], ["Al", 0.3815, 0.265, 0.8143], ["O", 0.1244, 0.3718, 0.9102], ["O", 0.8833, 0.0122, 0.913], ["O", 0.391, 0.8676, 0.6905], ["Si", 0.4587, 0.2423, 0.667], ["Si", 0.7266, 0.8419, 0.8289], ["O", 0.3282, 0.1627, 0.7835], ["N", 0.0637, 0.5578, 0.8596], ["Si", 0.1787, 0.0932, 0.8643], ["O", 0.6917, 0.7039, 0.8109], ["Al", 0.0793, 0.7085, 0.8825], ["Al", 0.5032, 0.1913, 0.9372], ["Si", 0.4878, 0.5683, 0.721], ["Si", 0.0181, 0.3469, 0.662], ["Si", 0.9921, 0.665, 0.7127], ["Al", 0.3672, 0.9843, 0.71], ["O", 0.6754, 0.2945, 0.8763], ["O", 0.4687, 0.5953, 0.7549], ["O", 0.1146, 0.7774, 0.6453], ["O", 0.0154, 0.9901, 0.8697], ["Si", 0.6193, 0.6956, 0.8862], ["O", 0.2367, 0.9962, 0.852], ["Si", 0.4636, 0.8329, 0.8058], ["Si", 0.6591, 0.8445, 0.6903], ["O", 0.7838, 0.9348, 0.7593]]}, "structure_after_r2scan": {"lattice_angstrom": [[9.567, 5.524, 0.0], [-9.567, 5.524, 0.0], [0.0, 0.0, 46.26]], "sites_fractional": [["Ga", 0.989, 0.4926, 0.6061], ["Ga", 0.1592, 0.8267, 0.605], ["Ga", 0.9893, 0.9893, 0.6063], ["Ga", 0.1644, 0.3358, 0.6053], ["Ga", 0.3226, 0.6649, 0.6069], ["Ga", 0.3335, 0.1677, 0.6027], ["Ga", 0.4917, 0.5064, 0.6064], ["Ga", 0.6525, 0.8339, 0.6148], ["Ga", 0.4911, 0.9965, 0.6046], ["Ga", 0.6407, 0.3207, 0.6033], ["Ga", 0.8251, 0.6629, 0.6064], ["Ga", 0.8374, 0.1623, 0.6106], ["N", 0.1543, 0.6592, 0.5916], ["N", 0.3226, 0.9951, 0.591], ["N", 0.1615, 0.1653, 0.5943], ["N", 0.3251, 0.5012, 0.5918], ["N", 0.4936, 0.8282, 0.5929], ["N", 0.4927, 0.3446, 0.5891], ["N", 0.6621, 0.6726, 0.5955], ["N", 0.8213, 0.9939, 0.5944], ["N", 0.666, 0.1655, 0.5946], ["N", 0.8185, 0.4898, 0.5938], ["N", 0.9933, 0.8255, 0.5916], ["N", 0.9951, 0.3295, 0.5928], ["Ga", 0.1659, 0.6659, 0.55], ["Ga", 0.3317, 0.9983, 0.5494], ["Ga", 0.1654, 0.1665, 0.5506], ["Ga", 0.3327, 0.5007, 0.55], ["Ga", 0.5005, 0.8316, 0.5512], ["Ga", 0.4998, 0.336, 0.5483], ["Ga", 0.666, 0.6691, 0.5519], ["Ga", 0.8294, 0.9983, 0.5519], ["Ga", 0.6681, 0.1661, 0.551], ["Ga", 0.832, 0.4994, 0.5505], ["Ga", 0.9995, 0.8324, 0.55], ["Ga", 0.9988, 0.3324, 0.5505], ["N", 0.0, 0.5, 0.5365], ["N", 0.1667, 0.8333, 0.5365], ["N", 0.0, 0.0, 0.5365], ["N", 0.1667, 0.3333, 0.5365], ["N", 0.3333, 0.6667, 0.5365], ["N", 0.3333, 0.1667, 0.5365], ["N", 0.5, 0.5, 0.5365], ["N", 0.6667, 0.8333, 0.5365], ["N", 0.5, 0.0, 0.5365], ["N", 0.6667, 0.3333, 0.5365], ["N", 0.8333, 0.6667, 0.5365], ["N", 0.8333, 0.1667, 0.5365], ["Ga", 0.0, 0.5, 0.4942], ["Ga", 0.1667, 0.8333, 0.4942], ["Ga", 0.0, 0.0, 0.4942], ["Ga", 0.1667, 0.3333, 0.4942], ["Ga", 0.3333, 0.6667, 0.4942], ["Ga", 0.3333, 0.1667, 0.4942], ["Ga", 0.5, 0.5, 0.4942], ["Ga", 0.6667, 0.8333, 0.4942], ["Ga", 0.5, 0.0, 0.4942], ["Ga", 0.6667, 0.3333, 0.4942], ["Ga", 0.8333, 0.6667, 0.4942], ["Ga", 0.8333, 0.1667, 0.4942], ["N", 0.1667, 0.6667, 0.4804], ["N", 0.3333, 1.0, 0.4804], ["N", 0.1667, 0.1667, 0.4804], ["N", 0.3333, 0.5, 0.4804], ["N", 0.5, 0.8333, 0.4804], ["N", 0.5, 0.3333, 0.4804], ["N", 0.6667, 0.6667, 0.4804], ["N", 0.8333, 1.0, 0.4804], ["N", 0.6667, 0.1667, 0.4804], ["N", 0.8333, 0.5, 0.4804], ["N", 0.0, 0.8333, 0.4804], ["N", 1.0, 0.3333, 0.4804], ["Ga", 0.1667, 0.6667, 0.4381], ["Ga", 0.3333, 1.0, 0.4381], ["Ga", 0.1667, 0.1667, 0.4381], ["Ga", 0.3333, 0.5, 0.4381], ["Ga", 0.5, 0.8333, 0.4381], ["Ga", 0.5, 0.3333, 0.4381], ["Ga", 0.6667, 0.6667, 0.4381], ["Ga", 0.8333, 1.0, 0.4381], ["Ga", 0.6667, 0.1667, 0.4381], ["Ga", 0.8333, 0.5, 0.4381], ["Ga", 0.0, 0.8333, 0.4381], ["Ga", 1.0, 0.3333, 0.4381], ["N", 0.0, 0.5, 0.4243], ["N", 0.1667, 0.8333, 0.4243], ["N", 0.0, 0.0, 0.4243], ["N", 0.1667, 0.3333, 0.4243], ["N", 0.3333, 0.6667, 0.4243], ["N", 0.3333, 0.1667, 0.4243], ["N", 0.5, 0.5, 0.4243], ["N", 0.6667, 0.8333, 0.4243], ["N", 0.5, 0.0, 0.4243], ["N", 0.6667, 0.3333, 0.4243], ["N", 0.8333, 0.6667, 0.4243], ["N", 0.8333, 0.1667, 0.4243], ["Ga", 0.0, 0.5, 0.3819], ["Ga", 0.1667, 0.8333, 0.3819], ["Ga", 0.0, 0.0, 0.3819], ["Ga", 0.1667, 0.3333, 0.3819], ["Ga", 0.3333, 0.6667, 0.3819], ["Ga", 0.3333, 0.1667, 0.3819], ["Ga", 0.5, 0.5, 0.3819], ["Ga", 0.6667, 0.8333, 0.3819], ["Ga", 0.5, 0.0, 0.3819], ["Ga", 0.6667, 0.3333, 0.3819], ["Ga", 0.8333, 0.6667, 0.3819], ["Ga", 0.8333, 0.1667, 0.3819], ["N", 0.1667, 0.6667, 0.3681], ["N", 0.3333, 1.0, 0.3681], ["N", 0.1667, 0.1667, 0.3681], ["N", 0.3333, 0.5, 0.3681], ["N", 0.5, 0.8333, 0.3681], ["N", 0.5, 0.3333, 0.3681], ["N", 0.6667, 0.6667, 0.3681], ["N", 0.8333, 1.0, 0.3681], ["N", 0.6667, 0.1667, 0.3681], ["N", 0.8333, 0.5, 0.3681], ["N", 0.0, 0.8333, 0.3681], ["N", 1.0, 0.3333, 0.3681], ["H", 0.3333, 1.0, 0.3461], ["H", 0.1667, 0.1667, 0.3461], ["H", 0.3333, 0.5, 0.3461], ["H", 0.5, 0.8333, 0.3461], ["H", 0.6667, 0.6667, 0.3461], ["H", 0.6667, 0.1667, 0.3461], ["H", 0.8333, 0.5, 0.3461], ["H", 0.0, 0.8333, 0.3461], ["H", 1.0, 0.3333, 0.3461], ["Ga", 0.0104, 0.4991, 0.996], ["Ga", 0.1699, 0.8326, 0.0019], ["Ga", 0.0038, 0.9955, 0.0012], ["Ga", 0.1865, 0.3337, 0.9987], ["Ga", 0.3451, 0.6752, 0.9998], ["Ga", 0.354, 0.1725, 0.9997], ["Ga", 0.5157, 0.5152, 0.0035], ["Ga", 0.6737, 0.8441, 0.9981], ["Ga", 0.506, 0.0216, 0.9997], ["Ga", 0.6563, 0.3174, 0.0005], ["Ga", 0.8364, 0.6594, 0.9991], ["Ga", 0.8532, 0.1731, 0.9987], ["N", 0.1739, 0.667, 0.0131], ["N", 0.3306, 0.9955, 0.0159], ["N", 0.1756, 0.1626, 0.0124], ["N", 0.343, 0.5086, 0.0131], ["N", 0.5064, 0.8454, 0.0122], ["N", 0.5071, 0.3468, 0.0161], ["N", 0.68, 0.6812, 0.0144], ["N", 0.842, 0.0024, 0.0141], ["N", 0.6852, 0.168, 0.0148], ["N", 0.835, 0.4888, 0.0121], ["N", 0.0023, 0.8289, 0.0142], ["N", 0.0193, 0.3389, 0.013], ["Ga", 0.1671, 0.6659, 0.0555], ["Ga", 0.3327, 0.9991, 0.0569], ["Ga", 0.1679, 0.166, 0.0554], ["Ga", 0.3336, 0.5009, 0.056], ["Ga", 0.5013, 0.8359, 0.0552], ["Ga", 0.5009, 0.3348, 0.0571], ["Ga", 0.6698, 0.67, 0.0561], ["Ga", 0.8337, 0.0005, 0.0558], ["Ga", 0.6697, 0.1668, 0.0562], ["Ga", 0.8336, 0.4975, 0.0547], ["Ga", 0.9999, 0.8325, 0.0562], ["Ga", 0.0021, 0.3344, 0.055], ["N", 0.0, 0.5, 0.07], ["N", 0.1667, 0.8333, 0.07], ["N", 0.0, 0.0, 0.07], ["N", 0.1667, 0.3333, 0.07], ["N", 0.3333, 0.6667, 0.07], ["N", 0.3333, 0.1667, 0.07], ["N", 0.5, 0.5, 0.07], ["N", 0.6667, 0.8333, 0.07], ["N", 0.5, 0.0, 0.07], ["N", 0.6667, 0.3333, 0.07], ["N", 0.8333, 0.6667, 0.07], ["N", 0.8333, 0.1667, 0.07], ["Ga", 0.0, 0.5, 0.1123], ["Ga", 0.1667, 0.8333, 0.1123], ["Ga", 0.0, 0.0, 0.1123], ["Ga", 0.1667, 0.3333, 0.1123], ["Ga", 0.3333, 0.6667, 0.1123], ["Ga", 0.3333, 0.1667, 0.1123], ["Ga", 0.5, 0.5, 0.1123], ["Ga", 0.6667, 0.8333, 0.1123], ["Ga", 0.5, 0.0, 0.1123], ["Ga", 0.6667, 0.3333, 0.1123], ["Ga", 0.8333, 0.6667, 0.1123], ["Ga", 0.8333, 0.1667, 0.1123], ["N", 0.1667, 0.6667, 0.1261], ["N", 0.3333, 1.0, 0.1261], ["N", 0.1667, 0.1667, 0.1261], ["N", 0.3333, 0.5, 0.1261], ["N", 0.5, 0.8333, 0.1261], ["N", 0.5, 0.3333, 0.1261], ["N", 0.6667, 0.6667, 0.1261], ["N", 0.8333, 1.0, 0.1261], ["N", 0.6667, 0.1667, 0.1261], ["N", 0.8333, 0.5, 0.1261], ["N", 0.0, 0.8333, 0.1261], ["N", 1.0, 0.3333, 0.1261], ["Ga", 0.1667, 0.6667, 0.1684], ["Ga", 0.3333, 1.0, 0.1684], ["Ga", 0.1667, 0.1667, 0.1684], ["Ga", 0.3333, 0.5, 0.1684], ["Ga", 0.5, 0.8333, 0.1684], ["Ga", 0.5, 0.3333, 0.1684], ["Ga", 0.6667, 0.6667, 0.1684], ["Ga", 0.8333, 1.0, 0.1684], ["Ga", 0.6667, 0.1667, 0.1684], ["Ga", 0.8333, 0.5, 0.1684], ["Ga", 0.0, 0.8333, 0.1684], ["Ga", 1.0, 0.3333, 0.1684], ["N", 0.0, 0.5, 0.1823], ["N", 0.1667, 0.8333, 0.1823], ["N", 0.0, 0.0, 0.1823], ["N", 0.1667, 0.3333, 0.1823], ["N", 0.3333, 0.6667, 0.1823], ["N", 0.3333, 0.1667, 0.1823], ["N", 0.5, 0.5, 0.1823], ["N", 0.6667, 0.8333, 0.1823], ["N", 0.5, 0.0, 0.1823], ["N", 0.6667, 0.3333, 0.1823], ["N", 0.8333, 0.6667, 0.1823], ["N", 0.8333, 0.1667, 0.1823], ["Ga", 0.0, 0.5, 0.2246], ["Ga", 0.1667, 0.8333, 0.2246], ["Ga", 0.0, 0.0, 0.2246], ["Ga", 0.1667, 0.3333, 0.2246], ["Ga", 0.3333, 0.6667, 0.2246], ["Ga", 0.3333, 0.1667, 0.2246], ["Ga", 0.5, 0.5, 0.2246], ["Ga", 0.6667, 0.8333, 0.2246], ["Ga", 0.5, 0.0, 0.2246], ["Ga", 0.6667, 0.3333, 0.2246], ["Ga", 0.8333, 0.6667, 0.2246], ["Ga", 0.8333, 0.1667, 0.2246], ["N", 0.1667, 0.6667, 0.2384], ["N", 0.3333, 1.0, 0.2384], ["N", 0.1667, 0.1667, 0.2384], ["N", 0.3333, 0.5, 0.2384], ["N", 0.5, 0.8333, 0.2384], ["N", 0.5, 0.3333, 0.2384], ["N", 0.6667, 0.6667, 0.2384], ["N", 0.8333, 1.0, 0.2384], ["N", 0.6667, 0.1667, 0.2384], ["N", 0.8333, 0.5, 0.2384], ["N", 0.0, 0.8333, 0.2384], ["N", 1.0, 0.3333, 0.2384], ["H", 0.3333, 1.0, 0.2605], ["H", 0.1667, 0.1667, 0.2605], ["H", 0.3333, 0.5, 0.2605], ["H", 0.5, 0.8333, 0.2605], ["H", 0.6667, 0.6667, 0.2605], ["H", 0.6667, 0.1667, 0.2605], ["H", 0.8333, 0.5, 0.2605], ["H", 0.0, 0.8333, 0.2605], ["H", 1.0, 0.3333, 0.2605], ["O", 0.5451, 0.3724, 0.9344], ["O", 0.5416, 0.4528, 0.7196], ["N", 0.028, 0.5801, 0.8016], ["N", 0.6296, 0.3561, 0.6734], ["Al", 0.2709, 0.3744, 0.8948], ["N", 0.3001, 0.6827, 0.6472], ["Si", 0.9444, 0.0533, 0.6675], ["N", 0.8496, 0.6487, 0.9594], ["O", 0.2269, 0.7676, 0.9082], ["O", 0.8416, 0.6435, 0.6464], ["Al", 0.9948, 0.8072, 0.946], ["O", 0.6152, 0.6867, 0.7018], ["N", 0.4844, 0.2046, 0.8359], ["N", 0.3447, 0.1049, 0.6884], ["Al", 0.1681, 0.5708, 0.8206], ["Si", 0.8984, 0.0358, 0.7834], ["Si", 0.3815, 0.5243, 0.7855], ["O", 0.2076, 0.2007, 0.8333], ["Si", 0.7319, 0.2149, 0.8974], ["N", 0.9894, 0.4823, 0.649], ["O", 0.9651, 0.9507, 0.96], ["O", 0.5512, 0.5589, 0.9624], ["Al", 0.6032, 0.5539, 0.8311], ["O", 0.0128, 0.8008, 0.9063], ["N", 0.7409, 0.6688, 0.9037], ["Al", 0.8153, 0.4899, 0.6648], ["N", 0.59, 0.8717, 0.8323], ["Al", 0.1984, 0.6847, 0.9459], ["O", 0.8947, 0.3296, 0.9043], ["O", 0.7193, 0.122, 0.7429], ["O", 0.5955, 0.1944, 0.7816], ["O", 0.9442, 0.7078, 0.8585], ["Al", 0.6978, 0.5723, 0.938], ["O", 0.0919, 0.1355, 0.6849], ["N", 0.1265, 0.6365, 0.6975], ["O", 0.3552, 0.0661, 0.9177], ["O", 0.2392, 0.4291, 0.861], ["Si", 0.0038, 0.5365, 0.7664], ["O", 0.8023, 0.3266, 0.8298], ["N", 0.9637, 0.9449, 0.6448], ["N", 0.9087, 0.1737, 0.9594], ["Al", 0.9192, 0.5554, 0.8342], ["Si", 0.1387, 0.302, 0.8401], ["O", 0.5347, 0.5738, 0.8628], ["O", 0.2563, 0.2257, 0.729], ["Si", 0.4306, 0.422, 0.9449], ["O", 0.7249, 0.0771, 0.8807], ["O", 0.8733, 0.9599, 0.8149], ["N", 0.0676, 0.5073, 0.9566], ["O", 0.0963, 0.3809, 0.8155], ["Al", 0.9062, 0.2568, 0.821], ["Si", 0.2434, 0.1766, 0.6973], ["Al", 0.4184, 0.0576, 0.7794], ["O", 0.1526, 0.8121, 0.9604], ["O", 0.8559, 0.3905, 0.7622], ["O", 0.3731, 0.7067, 0.9564], ["N", 0.5002, 0.1688, 0.9757], ["Si", 0.1643, 0.5147, 0.7135], ["Si", 0.1448, 0.6539, 0.6608], ["O", 0.4552, 0.2097, 0.6335], ["O", 0.1819, 0.3874, 0.6486], ["N", 0.5977, 0.8424, 0.6563], ["O", 0.4567, 0.9752, 0.6422], ["Si", 0.6584, 0.9578, 0.7494], ["Si", 0.8855, 0.7873, 0.8823], ["Al", 0.569, 0.9084, 0.871], ["Al", 0.8801, 0.043, 0.8768], ["Al", 0.2167, 0.2056, 0.7647], ["O", 0.4588, 0.4481, 0.8084], ["N", 0.5425, 0.7784, 0.9011], ["O", 0.5372, 0.8861, 0.7736], ["Al", 0.9981, 0.3388, 0.9383], ["O", 0.2581, 0.3711, 0.7771], ["N", 0.9774, 0.2179, 0.856], ["N", 0.3273, 0.5204, 0.7021], ["O", 0.3642, 0.9832, 0.7459], ["N", 0.8347, 0.5353, 0.7029], ["Al", 0.9798, 0.807, 0.6618], ["N", 0.7661, 0.8367, 0.8652], ["O", 0.3484, 0.3135, 0.674], ["O", 0.0484, 0.3681, 0.6966], ["N", 0.4337, 0.9561, 0.8726], ["O", 0.8284, 0.9529, 0.6908], ["N", 0.6792, 0.8824, 0.9568], ["Al", 0.0404, 0.3956, 0.8796], ["Si", 0.3365, 0.4596, 0.6675], ["Si", 0.8534, 0.0078, 0.9467], ["O", 0.2489, 0.2103, 0.8874], ["O", 0.1239, 0.5115, 0.7474], ["O", 0.714, 0.48, 0.8354], ["Si", 0.6636, 0.4189, 0.7093], ["O", 0.0505, 0.0834, 0.7726], ["Si", 0.4408, 0.8424, 0.6598], ["O", 0.2986, 0.3225, 0.9645], ["O", 0.4621, 0.5298, 0.6449], ["N", 0.3886, 0.9359, 0.8115], ["O", 0.0075, 0.6649, 0.7478], ["Si", 0.6567, 0.3117, 0.843], ["O", 0.021, 0.8081, 0.6979], ["O", 0.6016, 0.8911, 0.7178], ["O", 0.865, 0.1591, 0.7909], ["O", 0.4719, 0.9286, 0.9309], ["O", 0.6356, 0.2907, 0.7295], ["O", 0.6554, 0.1896, 0.9271], ["N", 0.3492, 0.644, 0.8038], ["Si", 0.3942, 0.0201, 0.8429], ["Si", 0.7067, 0.2507, 0.7559], ["Si", 0.3694, 0.9362, 0.9067], ["N", 0.9138, 0.1803, 0.6502], ["Si", 0.5273, 0.818, 0.9365], ["O", 0.4064, 0.4842, 0.9159], ["Al", 0.3824, 0.2628, 0.8145], ["O", 0.1251, 0.3705, 0.9104], ["O", 0.8847, 0.0137, 0.9131], ["O", 0.3925, 0.8632, 0.6911], ["Si", 0.4609, 0.2406, 0.6673], ["Si", 0.7265, 0.8411, 0.8286], ["O", 0.3287, 0.1595, 0.784], ["N", 0.0659, 0.5576, 0.8599], ["Si", 0.1772, 0.0892, 0.8643], ["O", 0.6891, 0.7017, 0.8111], ["Al", 0.081, 0.7086, 0.8824], ["Al", 0.5058, 0.1909, 0.9372], ["Si", 0.4888, 0.5667, 0.7214], ["Si", 0.0194, 0.3459, 0.6624], ["Si", 0.9942, 0.6645, 0.7132], ["Al", 0.3684, 0.9806, 0.7102], ["O", 0.6745, 0.2938, 0.8769], ["O", 0.4716, 0.5943, 0.7553], ["O", 0.1168, 0.7773, 0.6459], ["O", 0.0139, 0.984, 0.8704], ["Si", 0.6221, 0.6963, 0.8861], ["O", 0.2365, 0.9925, 0.8527], ["Si", 0.4643, 0.8318, 0.8057], ["Si", 0.6616, 0.8441, 0.6907], ["O", 0.7847, 0.9336, 0.7597]]}, "definitions": "The barrier for holes is the channel's valence edge less the insulator's, and that for electrons is the insulator's conduction edge less the channel's. By our own rule, the glass's valence edge passes over one filled level for every 20 anions, which in oxides usually puts it 0.2 to 0.7 eV under the highest, and with nitrogen can put it further. Its conduction edge passes over up to as many empty levels that are spread over fewer than ten atoms.", "run_times": ["r²SCAN and HSE06 on the channel's crystal (4 atoms): 11 s on 16 vCPUs (Intel Xeon).", "melt, quench and vibrations of the glass with PET-MAD, 6 runs (123 atoms): 1,863 to 3,898 s each on 4 vCPUs (AMD EPYC).", "r²SCAN relaxation of the glass in the DFT code, 6 runs (123 atoms): 107 to 436 s each on 16 vCPUs (AMD EPYC, Intel Xeon).", "levels of the glass in the DFT code, once with HSE06 and twice with dielectric-dependent PBE0, 6 runs (123 atoms): 166 to 406 s each on 16 vCPUs (AMD EPYC, Intel Xeon).", "melt and quench of the insulator on the channel with PET-MAD, 10 runs (304 atoms): 1,419 to 1,683 s each on 16 vCPUs (AMD EPYC).", "r²SCAN relaxation of the stack in the DFT code, 10 runs (394 atoms): 332 to 1,007 s each on 16 vCPUs (Intel Xeon)."]}